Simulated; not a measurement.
{"formula": "K2Mn(SeO3)2", "space_group": "R-3m", "property": "magnetocrystalline anisotropy and orbital moments", "method": {"name": "r²SCAN with spin–orbit coupling, in the projected form, by second variation", "program": "dft", "known_error": "On insulators with first-row d³ or high-spin d⁵ ions in our tests, it missed the measured anisotropy by up to 0.35 meV per magnetic atom. On eight of those in the DFT code, second variation missed by up to 0.13 meV, which was half of that crystal's measured value, and gave the wrong sign for one with a tiny anisotropy. r²SCAN has no unique form for spins that can tilt. On 60 random magnets with small cells, in the DFT code but with older PAW data and coarser k-meshes, the spin–orbit part in its multicollinear form, which we trust less, differed from the projected form's by a median of 21%, and had the other sign for 6. In the projected form, second variation came within 10% of self-consistent runs for 56 of the 58 of those that had both."}, "notes": ["These values belong to the calculated collinear order, which may well not be the real one, and another order would have others.", "Spin–orbit coupling is added to the collinear state by second variation. In r²SCAN the spin moments within atomic spheres are Mn ±4.29 μB. This calculation leaves out the U, so its moments and gap differ from the ground state's. Without spin–orbit coupling, and on a rough k-mesh, the gap is about 3.2 eV.", "The anisotropy is for 0 K, and includes the dipolar energy. We haven't tested the orbital moments against measurements.", "The remaining notes are on the crystal's structure and ground state.", "In our tests on oxides of divalent Mn or Ni, the gap in r²SCAN with a U was mostly too narrow, by up to 1.8 eV.", "r²SCAN+U can choose the wrong magnetic order, or give one to a crystal that really has none."], "structure": {"cell": {"a": 5.619, "c": 18.651}, "sites": [["K", "6c", 0, 0, 0.1951], ["Mn", "3a", 0, 0, 0], ["Se", "6c", 0, 0, 0.3721], ["O", "18h", 0.1588, 0.8412, 0.59]], "relaxed_in": "r²SCAN+U (U = 1.7 eV on Mn)", "starting_structure": "a measured one from the Crystallography Open Database"}, "values": {"anisotropy_constant_MJ_per_m3": 0.012, "anisotropy_energy_meV_per_magnetic_atom": 0.013, "easy_axis": "[1 2 −3]", "hard_axis": "[0.50 1 0.04]", "direction_is_clear_of_the_known_error": false, "orbital_moments_μB": {"spins along [1 2 −3]": {"Mn": 0.002}, "spins along a": {"Mn": 0.002}}}, "ground_state": {"method": "r²SCAN+U", "program": "dft", "energy_above_hull_meV_per_atom": 0, "magnetic_order": "antiferromagnetic"}, "notes_on_the_results": {"notes": ["In the calculated order, spins are opposed in 2/3 of the Mn–Mn pairs at 5.62 Å and in 2/3 at 7.01 Å. The real crystal's pattern can be another.", "The easiest direction comes out as [1 2 −3]. Spins along a cost 0.0126 meV per magnetic atom more, and along [0.50 1 0.04], the hardest, 0.0478. The barrier between the first two is K = 0.0119 MJ/m³, to within about 0.0001 from the k-points and their smearing. K is less than semilocal functionals usually miss by in an insulator, so which direction is easier isn't settled. The order has less symmetry than the crystal, and this is for the domain whose spins are reversed by the shortest step along [110] and kept by that along a.", "In meV per magnetic atom, the energy along a less that along [1 2 −3] is made of +0.0177 from spin–orbit coupling in second variation and −0.0051 from the dipolar fields between the atoms (without a sample's shape). Half the change in each element's spin–orbit energy is K +0.0003, Mn +0.0099, Se +0.0061, O +0.0015. That splits what two elements cause together equally between them, and would add up to the first part if second order were exact.", "Orbital moments are means over a site's atoms, projected on orthogonalised (Löwdin) atomic orbitals, in second variation, and positive where parallel to the atom's spin.", "The dipolar part is summed over the spin density of the run without spin–orbit coupling. It leaves out each atom's field on itself, taking an atom to be all the points that lie nearest to it. With touching spheres as the atoms, it would be −0.0113 meV per magnetic atom, in place of −0.0051.", "In its projected form, r²SCAN sees the spin density only along the direction that is being tested, so a tilt of the spins away from that direction has no exchange field.", "The finest k-mesh has 288 points, with a smearing of 0.05 eV. The directions are compared by their free energies at that smearing. The PAW data and the cutoff, of 594 eV, are the defaults of the DFT code."]}, "run_times": {"this_property": ["r²SCAN single point (22 atoms, 36 k-points, spin-polarised): 77 s on 4 vCPUs (Intel Xeon).", "NumPy and SciPy, dipolar sum over the spin density: 52 s on 4 vCPUs (Intel Xeon).", "r²SCAN single point with force-theorem magnetic anisotropy, continued from the converged state (22 atoms, 36 k-points, 288-point k-mesh for the non-self-consistent bands, spin-polarised): 11 min on 4 vCPUs (Intel Xeon).", "Together these used 54 vCPU-minutes."]}}